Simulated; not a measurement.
{"formula": "Ba2Cu2VF12", "space_group": "P-1", "property": "band gap", "method": {"name": "HSE06, without phonons or spin–orbit coupling", "program": "dft", "known_error": "In our tests on 44 magnetic insulators of 3d metals, HSE06 missed the measured gap, mostly an edge of absorption, by 0.7 eV on average, and was usually too wide."}, "notes": ["Whether the gap is direct is judged in the zone of the magnetic cell, which is twice as large as the crystal's primitive cell and folds its bands.", "Excitations within a partly filled d shell can absorb light far below this gap.", "The remaining notes are on the crystal's structure and ground state.", "r²SCAN+U can choose the wrong magnetic order, or give one to a crystal that really has none."], "caution": "The crystal's structure or ground state is in some doubt; see the notes after the results.", "values": {"band_gap_eV": 3.24, "gap_type": "direct", "least_direct_gap_eV": 3.24, "sizes_of_the_largest_moments_within_atomic_spheres_μB": {"Cu": 0.81, "V": 0.77}}, "structure": {"cell": {"a": 5.306, "b": 7.082, "c": 7.295, "alpha": 65.51, "beta": 69.59, "gamma": 71.58}, "sites": [["Ba", "2i", 0.2242, 0.2902, 0.2869], ["Cu", "2i", 0.4505, 0.7154, 0.3295], ["V", "1a", 0, 0, 0], ["F", "2i", 0.0287, 0.7428, -0.0059], ["F", "2i", 0.0924, 0.8779, 0.2586], ["F", "2i", 0.2308, 0.4498, 0.5655], ["F", "2i", 0.3253, 0.8482, 0.5309], ["F", "2i", 0.3694, 0.9958, 0.8626], ["F", "2i", 0.4635, 0.4149, 0.866]], "relaxed_in": "r²SCAN+U (U = 1 eV on V)", "starting_structure": "a calculated one from the Materials Project"}, "ground_state": {"method": "r²SCAN+U", "program": "dft", "energy_above_hull_meV_per_atom": 6, "band_gap_eV": 0.95, "magnetic_order": "antiferromagnetic", "kind_of_order_is_decided_in_this_method": false}, "notes_on_the_results": {"notes": ["The remaining notes are on the crystal's structure and ground state.", "The magnetic order is undecided, since the lowest states are too close to rank with confidence."]}, "run_times": {"this_property": ["HSE06 single point with band energies (34 atoms, 18 k-points, bands at 9 k-points, spin-polarised): 2.0 min on 16 vCPUs (AMD EPYC)."]}}